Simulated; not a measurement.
{"material": "amorphous Ga₀.₉Y₀.₁O₁.₂₉N₀.₁₄ on GaN", "family": "amorphous insulators on GaN and silicon carbide", "design": {"channel": "GaN", "host": "Ga", "guest": "Y", "share": 0.1, "nitrogen": 0.1}, "what": "one periodic stack of amorphous Ga₀.₉Y₀.₁O₁.₂₉N₀.₁₄ and GaN(0001), with two interfaces", "formula": "Ga167Y5H18N128O75", "method": "Quenched from the melt with the learned potential PET-MAD, and partly relaxed in r²SCAN with the channel's inner planes held. The barriers use this stack's line-up, HSE06 edges for the channel, and dielectric-dependent PBE0 edges for the vibrating glass. The channel is two mirrored halves, whose backs are capped with hydrogen and face each other across a gap.", "check_against_measurements": {"summary": "Barriers for holes were compared with 18 photoemission values from three groups, mostly of simple oxides on GaN. A change of insulator within one group's values was 0.63 eV off, against 1.03 eV for predicting no change, but among the metal oxides alone it was hardly better than predicting no change. Barriers for electrons failed the same check (1.6 eV off, no better than no change), and oxynitrides, the interface's own dipole and the other properties are unchecked.", "properties": {"barrier for holes": {"bar": "missed, with an error in a change of 0.63 eV, where 0.5 was allowed and predicting no change gives 1.03", "least_change_taken_as_resolved": "0.65 eV"}}, "failed": {"barrier for electrons": "an error in a change of 1.63 eV, against a bar of 0.50 and 1.60 for predicting no change"}}, "known_limit": "Against 12 measured cases on GaN and SiC, ten of this method's conduction edges were within about 0.8 eV, as often high as low. MgO's was about 3 eV too low, and that of an oxide of Al and Ti 1.5 eV too high. So a change in the barrier for electrons between insulators was no better than predicting none.", "caveats": ["By our own rule, a cell is partly crystallised if its cations' strongest Bragg peak is over half a perfect crystal's. Glassy ones have 0.15 to 0.4 of it, and some lie between.", "The hybrid's gaps of these glasses can miss those of real films by about 2 eV either way. Silica's is 9.9 eV against a measured 8.9 (Afanas'ev and Stesmans, 2000), and MgO's barriers on GaN are 2.3 eV for holes and 0.1 for electrons, against a measured 1.2 and 2.8 (Supardan and colleagues, 2019)."], "against_photoemission": "This very pair wasn't compared. In the check's Ga₂O₃ on GaN, the insulator's conduction edge over the channel's valence edge is 0.38 eV below one group's measured value, and the barrier for holes is within 0.1 eV of one group's measured value. Nitrogen moves the valence edge, and this design may miss by another amount.", "quench_ps": 13.8, "partly_crystallised": false, "strongest_bragg_peak_of_the_cations": 0.224, "barriers_ev": {"electrons": 0.567, "holes": 0.728}, "r2scan_gap_at_one_k_point_ev": 1.562, "largest_force_left_ev_angstrom": 0.066, "structure_from_learned_potential": {"lattice_angstrom": [[9.567, 5.524, 0.0], [-9.567, 5.524, 0.0], [0.0, 0.0, 46.361]], "sites_fractional": [["Ga", 0.0001, 0.5011, 0.6026], ["Ga", 0.1728, 0.8379, 0.605], ["Ga", 0.0058, 0.0005, 0.605], ["Ga", 0.1728, 0.3307, 0.6021], ["Ga", 0.3353, 0.6638, 0.6041], ["Ga", 0.3398, 0.1659, 0.6054], ["Ga", 0.5009, 0.4979, 0.6046], ["Ga", 0.675, 0.8339, 0.6066], ["Ga", 0.5123, 0.9971, 0.6062], ["Ga", 0.6687, 0.3303, 0.6075], ["Ga", 0.8403, 0.6665, 0.6068], ["Ga", 0.8383, 0.1674, 0.6044], ["N", 0.1702, 0.6693, 0.5912], ["N", 0.3446, 0.0007, 0.5923], ["N", 0.1726, 0.1642, 0.5904], ["N", 0.3369, 0.5001, 0.5903], ["N", 0.5051, 0.8283, 0.5919], ["N", 0.5029, 0.3328, 0.5915], ["N", 0.6714, 0.6656, 0.5928], ["N", 0.8378, 0.0004, 0.5915], ["N", 0.6723, 0.1668, 0.5915], ["N", 0.8321, 0.4971, 0.5912], ["N", 0.0057, 0.8348, 0.5914], ["N", 0.0048, 0.3341, 0.5908], ["Ga", 0.1673, 0.6675, 0.549], ["Ga", 0.3353, 0.0004, 0.5497], ["Ga", 0.1674, 0.1655, 0.5488], ["Ga", 0.3343, 0.5004, 0.5485], ["Ga", 0.5012, 0.8332, 0.5495], ["Ga", 0.5005, 0.333, 0.5496], ["Ga", 0.6677, 0.6668, 0.55], ["Ga", 0.8337, 0.9999, 0.5494], ["Ga", 0.6672, 0.1673, 0.5496], ["Ga", 0.8319, 0.4993, 0.5494], ["Ga", 0.0004, 0.8332, 0.5494], ["Ga", 0.0001, 0.3331, 0.5487], ["N", 0.0, 0.5, 0.5354], ["N", 0.1667, 0.8333, 0.5354], ["N", 0.0, 0.0, 0.5354], ["N", 0.1667, 0.3333, 0.5354], ["N", 0.3333, 0.6667, 0.5354], ["N", 0.3333, 0.1667, 0.5354], ["N", 0.5, 0.5, 0.5354], ["N", 0.6667, 0.8333, 0.5354], ["N", 0.5, 0.0, 0.5354], ["N", 0.6667, 0.3333, 0.5354], ["N", 0.8333, 0.6667, 0.5354], ["N", 0.8333, 0.1667, 0.5354], ["Ga", 0.0, 0.5, 0.4932], ["Ga", 0.1667, 0.8333, 0.4932], ["Ga", 0.0, 0.0, 0.4932], ["Ga", 0.1667, 0.3333, 0.4932], ["Ga", 0.3333, 0.6667, 0.4932], ["Ga", 0.3333, 0.1667, 0.4932], ["Ga", 0.5, 0.5, 0.4932], ["Ga", 0.6667, 0.8333, 0.4932], ["Ga", 0.5, 0.0, 0.4932], ["Ga", 0.6667, 0.3333, 0.4932], ["Ga", 0.8333, 0.6667, 0.4932], ["Ga", 0.8333, 0.1667, 0.4932], ["N", 0.1667, 0.6667, 0.4794], ["N", 0.3333, 1.0, 0.4794], ["N", 0.1667, 0.1667, 0.4794], ["N", 0.3333, 0.5, 0.4794], ["N", 0.5, 0.8333, 0.4794], ["N", 0.5, 0.3333, 0.4794], ["N", 0.6667, 0.6667, 0.4794], ["N", 0.8333, 1.0, 0.4794], ["N", 0.6667, 0.1667, 0.4794], ["N", 0.8333, 0.5, 0.4794], ["N", 0.0, 0.8333, 0.4794], ["N", 1.0, 0.3333, 0.4794], ["Ga", 0.1667, 0.6667, 0.4371], ["Ga", 0.3333, 1.0, 0.4371], ["Ga", 0.1667, 0.1667, 0.4371], ["Ga", 0.3333, 0.5, 0.4371], ["Ga", 0.5, 0.8333, 0.4371], ["Ga", 0.5, 0.3333, 0.4371], ["Ga", 0.6667, 0.6667, 0.4371], ["Ga", 0.8333, 1.0, 0.4371], ["Ga", 0.6667, 0.1667, 0.4371], ["Ga", 0.8333, 0.5, 0.4371], ["Ga", 0.0, 0.8333, 0.4371], ["Ga", 1.0, 0.3333, 0.4371], ["N", 0.0, 0.5, 0.4233], ["N", 0.1667, 0.8333, 0.4233], ["N", 0.0, 0.0, 0.4233], ["N", 0.1667, 0.3333, 0.4233], ["N", 0.3333, 0.6667, 0.4233], ["N", 0.3333, 0.1667, 0.4233], ["N", 0.5, 0.5, 0.4233], ["N", 0.6667, 0.8333, 0.4233], ["N", 0.5, 0.0, 0.4233], ["N", 0.6667, 0.3333, 0.4233], ["N", 0.8333, 0.6667, 0.4233], ["N", 0.8333, 0.1667, 0.4233], ["Ga", 0.0, 0.5, 0.3811], ["Ga", 0.1667, 0.8333, 0.3811], ["Ga", 0.0, 0.0, 0.3811], ["Ga", 0.1667, 0.3333, 0.3811], ["Ga", 0.3333, 0.6667, 0.3811], ["Ga", 0.3333, 0.1667, 0.3811], ["Ga", 0.5, 0.5, 0.3811], ["Ga", 0.6667, 0.8333, 0.3811], ["Ga", 0.5, 0.0, 0.3811], ["Ga", 0.6667, 0.3333, 0.3811], ["Ga", 0.8333, 0.6667, 0.3811], ["Ga", 0.8333, 0.1667, 0.3811], ["N", 0.1667, 0.6667, 0.3673], ["N", 0.3333, 1.0, 0.3673], ["N", 0.1667, 0.1667, 0.3673], ["N", 0.3333, 0.5, 0.3673], ["N", 0.5, 0.8333, 0.3673], ["N", 0.5, 0.3333, 0.3673], ["N", 0.6667, 0.6667, 0.3673], ["N", 0.8333, 1.0, 0.3673], ["N", 0.6667, 0.1667, 0.3673], ["N", 0.8333, 0.5, 0.3673], ["N", 0.0, 0.8333, 0.3673], ["N", 1.0, 0.3333, 0.3673], ["H", 0.3333, 1.0, 0.3453], ["H", 0.1667, 0.1667, 0.3453], ["H", 0.3333, 0.5, 0.3453], ["H", 0.5, 0.8333, 0.3453], ["H", 0.6667, 0.6667, 0.3453], ["H", 0.6667, 0.1667, 0.3453], ["H", 0.8333, 0.5, 0.3453], ["H", 0.0, 0.8333, 0.3453], ["H", 1.0, 0.3333, 0.3453], ["Ga", 0.0001, 0.5018, 0.0013], ["Ga", 0.1703, 0.8367, 0.0039], ["Ga", 0.9997, 0.0009, 0.001], ["Ga", 0.1691, 0.3324, 0.9991], ["Ga", 0.3339, 0.6687, 0.0002], ["Ga", 0.3367, 0.1684, 0.9991], ["Ga", 0.5007, 0.5067, 0.9977], ["Ga", 0.6661, 0.835, 0.9991], ["Ga", 0.5015, 0.0044, 0.0017], ["Ga", 0.6692, 0.3375, 0.0013], ["Ga", 0.833, 0.67, 0.0026], ["Ga", 0.8331, 0.1673, 0.0012], ["N", 0.1677, 0.6659, 0.0148], ["N", 0.3376, 0.0061, 0.0152], ["N", 0.1694, 0.166, 0.0136], ["N", 0.3326, 0.501, 0.0131], ["N", 0.4998, 0.8355, 0.0136], ["N", 0.501, 0.339, 0.0126], ["N", 0.6644, 0.6686, 0.014], ["N", 0.8328, 0.0002, 0.0145], ["N", 0.6697, 0.1716, 0.0148], ["N", 0.8344, 0.5028, 0.0146], ["N", 0.0008, 0.8358, 0.0149], ["N", 0.0022, 0.3349, 0.0131], ["Ga", 0.1672, 0.666, 0.0566], ["Ga", 0.3347, 0.0019, 0.0568], ["Ga", 0.1674, 0.1666, 0.0558], ["Ga", 0.3334, 0.4999, 0.0554], ["Ga", 0.5003, 0.8334, 0.0559], ["Ga", 0.4997, 0.3344, 0.0553], ["Ga", 0.6653, 0.6666, 0.0559], ["Ga", 0.833, 0.9995, 0.0562], ["Ga", 0.6674, 0.1675, 0.0566], ["Ga", 0.8335, 0.5001, 0.0566], ["Ga", 0.9999, 0.834, 0.0568], ["Ga", 0.0008, 0.3334, 0.0558], ["N", 0.0, 0.5, 0.0698], ["N", 0.1667, 0.8333, 0.0698], ["N", 0.0, 0.0, 0.0698], ["N", 0.1667, 0.3333, 0.0698], ["N", 0.3333, 0.6667, 0.0698], ["N", 0.3333, 0.1667, 0.0698], ["N", 0.5, 0.5, 0.0698], ["N", 0.6667, 0.8333, 0.0698], ["N", 0.5, 0.0, 0.0698], ["N", 0.6667, 0.3333, 0.0698], ["N", 0.8333, 0.6667, 0.0698], ["N", 0.8333, 0.1667, 0.0698], ["Ga", 0.0, 0.5, 0.112], ["Ga", 0.1667, 0.8333, 0.112], ["Ga", 0.0, 0.0, 0.112], ["Ga", 0.1667, 0.3333, 0.112], ["Ga", 0.3333, 0.6667, 0.112], ["Ga", 0.3333, 0.1667, 0.112], ["Ga", 0.5, 0.5, 0.112], ["Ga", 0.6667, 0.8333, 0.112], ["Ga", 0.5, 0.0, 0.112], ["Ga", 0.6667, 0.3333, 0.112], ["Ga", 0.8333, 0.6667, 0.112], ["Ga", 0.8333, 0.1667, 0.112], ["N", 0.1667, 0.6667, 0.1258], ["N", 0.3333, 1.0, 0.1258], ["N", 0.1667, 0.1667, 0.1258], ["N", 0.3333, 0.5, 0.1258], ["N", 0.5, 0.8333, 0.1258], ["N", 0.5, 0.3333, 0.1258], ["N", 0.6667, 0.6667, 0.1258], ["N", 0.8333, 1.0, 0.1258], ["N", 0.6667, 0.1667, 0.1258], ["N", 0.8333, 0.5, 0.1258], ["N", 0.0, 0.8333, 0.1258], ["N", 1.0, 0.3333, 0.1258], ["Ga", 0.1667, 0.6667, 0.1681], ["Ga", 0.3333, 1.0, 0.1681], ["Ga", 0.1667, 0.1667, 0.1681], ["Ga", 0.3333, 0.5, 0.1681], ["Ga", 0.5, 0.8333, 0.1681], ["Ga", 0.5, 0.3333, 0.1681], ["Ga", 0.6667, 0.6667, 0.1681], ["Ga", 0.8333, 1.0, 0.1681], ["Ga", 0.6667, 0.1667, 0.1681], ["Ga", 0.8333, 0.5, 0.1681], ["Ga", 0.0, 0.8333, 0.1681], ["Ga", 1.0, 0.3333, 0.1681], ["N", 0.0, 0.5, 0.1819], ["N", 0.1667, 0.8333, 0.1819], ["N", 0.0, 0.0, 0.1819], ["N", 0.1667, 0.3333, 0.1819], ["N", 0.3333, 0.6667, 0.1819], ["N", 0.3333, 0.1667, 0.1819], ["N", 0.5, 0.5, 0.1819], ["N", 0.6667, 0.8333, 0.1819], ["N", 0.5, 0.0, 0.1819], ["N", 0.6667, 0.3333, 0.1819], ["N", 0.8333, 0.6667, 0.1819], ["N", 0.8333, 0.1667, 0.1819], ["Ga", 0.0, 0.5, 0.2241], ["Ga", 0.1667, 0.8333, 0.2241], ["Ga", 0.0, 0.0, 0.2241], ["Ga", 0.1667, 0.3333, 0.2241], ["Ga", 0.3333, 0.6667, 0.2241], ["Ga", 0.3333, 0.1667, 0.2241], ["Ga", 0.5, 0.5, 0.2241], ["Ga", 0.6667, 0.8333, 0.2241], ["Ga", 0.5, 0.0, 0.2241], ["Ga", 0.6667, 0.3333, 0.2241], ["Ga", 0.8333, 0.6667, 0.2241], ["Ga", 0.8333, 0.1667, 0.2241], ["N", 0.1667, 0.6667, 0.2379], ["N", 0.3333, 1.0, 0.2379], ["N", 0.1667, 0.1667, 0.2379], ["N", 0.3333, 0.5, 0.2379], ["N", 0.5, 0.8333, 0.2379], ["N", 0.5, 0.3333, 0.2379], ["N", 0.6667, 0.6667, 0.2379], ["N", 0.8333, 1.0, 0.2379], ["N", 0.6667, 0.1667, 0.2379], ["N", 0.8333, 0.5, 0.2379], ["N", 0.0, 0.8333, 0.2379], ["N", 1.0, 0.3333, 0.2379], ["H", 0.3333, 1.0, 0.2599], ["H", 0.1667, 0.1667, 0.2599], ["H", 0.3333, 0.5, 0.2599], ["H", 0.5, 0.8333, 0.2599], ["H", 0.6667, 0.6667, 0.2599], ["H", 0.6667, 0.1667, 0.2599], ["H", 0.8333, 0.5, 0.2599], ["H", 0.0, 0.8333, 0.2599], ["H", 1.0, 0.3333, 0.2599], ["O", 0.2598, 0.6445, 0.8054], ["Ga", 0.9136, 0.3651, 0.8489], ["Ga", 0.1661, 0.663, 0.6588], ["N", 0.6596, 0.8325, 0.9578], ["O", 0.4451, 0.0111, 0.6882], ["O", 0.9859, 0.9924, 0.9602], ["O", 0.1006, 0.7231, 0.9155], ["O", 0.8262, 0.6692, 0.9625], ["O", 0.5175, 0.8673, 0.7953], ["O", 0.5695, 0.9942, 0.6443], ["O", 0.9221, 0.8387, 0.913], ["O", 0.1877, 0.7123, 0.6966], ["Ga", 0.045, 0.0158, 0.7176], ["O", 0.3039, 0.3429, 0.6927], ["Ga", 0.5795, 0.6241, 0.7171], ["O", 0.5357, 0.0374, 0.9623], ["O", 0.9599, 0.2739, 0.7344], ["Ga", 0.6439, 0.498, 0.765], ["O", 0.8082, 0.5349, 0.9075], ["Ga", 0.2194, 0.7962, 0.8816], ["Ga", 0.0084, 0.1879, 0.7668], ["O", 0.2152, 0.0657, 0.6967], ["N", 0.0962, 0.1122, 0.7983], ["Ga", 0.5713, 0.4114, 0.6656], ["O", 0.5839, 0.8937, 0.85], ["Ga", 0.8331, 0.5177, 0.9455], ["O", 0.482, 0.5187, 0.9579], ["Ga", 0.5618, 0.6166, 0.8715], ["Ga", 0.3838, 0.2829, 0.7225], ["Ga", 0.3392, 0.5046, 0.6671], ["O", 0.3022, 0.9635, 0.7879], ["Ga", 0.8551, 0.8565, 0.7643], ["Ga", 0.5299, 0.8636, 0.8876], ["O", 0.9994, 0.9918, 0.858], ["O", 0.7274, 0.9759, 0.6944], ["Ga", 0.31, 0.6684, 0.7159], ["Ga", 0.7734, 0.1078, 0.7249], ["O", 0.0323, 0.5551, 0.7662], ["O", 0.9182, 0.2064, 0.8392], ["O", 0.0878, 0.5136, 0.859], ["O", 0.393, 0.1825, 0.7547], ["Ga", 0.7337, 0.3765, 0.7138], ["O", 0.0125, 0.0194, 0.6447], ["O", 0.1761, 0.327, 0.6426], ["O", 0.3209, 0.6472, 0.6448], ["O", 0.8793, 0.0117, 0.7443], ["O", 0.8425, 0.1921, 0.7812], ["O", 0.4934, 0.4645, 0.7406], ["Ga", 0.0228, 0.3466, 0.6573], ["O", 0.3145, 0.8543, 0.8409], ["Y", 0.0555, 0.7179, 0.7318], ["N", 0.7176, 0.3705, 0.755], ["Ga", 0.8108, 0.8163, 0.9436], ["N", 0.6455, 0.4986, 0.8047], ["O", 0.8809, 0.5524, 0.7056], ["Ga", 0.0713, 0.1498, 0.8793], ["Ga", 0.8809, 0.3759, 0.7742], ["O", 0.3592, 0.1671, 0.9587], ["O", 0.7429, 0.2257, 0.6989], ["Ga", 0.4479, 0.6437, 0.9348], ["O", 0.7236, 0.6876, 0.7484], ["O", 0.2999, 0.493, 0.9113], ["O", 0.6814, 0.3481, 0.9605], ["Ga", 0.2159, 0.0719, 0.7731], ["O", 0.5019, 0.4417, 0.888], ["Ga", 0.1059, 0.2633, 0.8228], ["O", 0.9596, 0.7699, 0.8089], ["Ga", 0.991, 0.948, 0.8208], ["N", 0.6429, 0.3115, 0.6472], ["O", 0.3114, 0.1421, 0.6453], ["O", 0.6185, 0.0207, 0.9088], ["N", 0.4657, 0.6834, 0.6952], ["O", 0.1898, 0.8401, 0.9653], ["O", 0.5203, 0.2465, 0.9082], ["O", 0.9565, 0.827, 0.7044], ["Ga", 0.4038, 0.0373, 0.8231], ["O", 0.1995, 0.8369, 0.6452], ["O", 0.2165, 0.1487, 0.9026], ["Y", 0.3562, 0.3432, 0.9273], ["Ga", 0.1673, 0.6795, 0.9463], ["Ga", 0.1771, 0.1716, 0.6652], ["Ga", 0.8958, 0.7136, 0.884], ["Ga", 0.4251, 0.9032, 0.7671], ["O", 0.7061, 0.8519, 0.6466], ["O", 0.5831, 0.0468, 0.7474], ["O", 0.0517, 0.7506, 0.8628], ["O", 0.3095, 0.9688, 0.9005], ["O", 0.1467, 0.4523, 0.6859], ["O", 0.0196, 0.5015, 0.6427], ["Ga", 0.8531, 0.6772, 0.681], ["Ga", 0.1956, 0.5393, 0.773], ["O", 0.3373, 0.73, 0.8905], ["O", 0.7326, 0.3488, 0.8591], ["O", 0.8, 0.868, 0.8028], ["O", 0.4696, 0.4774, 0.6447], ["O", 0.1175, 0.3614, 0.7895], ["Ga", 0.5686, 0.8568, 0.6712], ["Ga", 0.6707, 0.0007, 0.9438], ["O", 0.3219, 0.6701, 0.9592], ["O", 0.6624, 0.5862, 0.6866], ["O", 0.2493, 0.5049, 0.7381], ["O", 0.8354, 0.1522, 0.961], ["Ga", 0.4202, 0.761, 0.8281], ["Ga", 0.6013, 0.1515, 0.6695], ["Ga", 0.2925, 0.9928, 0.6706], ["O", 0.0202, 0.1418, 0.6906], ["O", 0.1642, 0.298, 0.96], ["Ga", 0.9973, 0.1673, 0.9444], ["O", 0.4133, 0.6058, 0.8494], ["O", 0.5439, 0.3122, 0.7009], ["O", 0.3777, 0.1573, 0.8455], ["Ga", 0.1362, 0.3318, 0.7162], ["O", 0.996, 0.5274, 0.9611], ["O", 0.9638, 0.1605, 0.9071], ["Ga", 0.7674, 0.6716, 0.8207], ["Ga", 0.6733, 0.356, 0.8203], ["Ga", 0.3625, 0.1341, 0.8831], ["O", 0.8832, 0.4388, 0.8138], ["Y", 0.7177, 0.0374, 0.8144], ["Ga", 0.2508, 0.5152, 0.8736], ["Y", 0.0864, 0.671, 0.8214], ["O", 0.1635, 0.1974, 0.7403], ["O", 0.8853, 0.6701, 0.644], ["O", 0.2882, 0.7613, 0.7473], ["O", 0.056, 0.9143, 0.7542], ["Ga", 0.654, 0.4156, 0.8856], ["Ga", 0.8622, 0.0222, 0.6638], ["Ga", 0.5665, 0.1896, 0.7659], ["Y", 0.1418, 0.9429, 0.9304], ["N", 0.5869, 0.1659, 0.8069], ["Ga", 0.5276, 0.1803, 0.9439], ["N", 0.739, 0.6503, 0.8603], ["O", 0.1859, 0.3195, 0.8588], ["O", 0.87, 0.1834, 0.6453], ["O", 0.5741, 0.7293, 0.9038]]}, "structure_after_r2scan": {"lattice_angstrom": [[9.567, 5.524, 0.0], [-9.567, 5.524, 0.0], [0.0, 0.0, 46.361]], "sites_fractional": [["Ga", 0.9969, 0.5002, 0.6023], ["Ga", 0.1696, 0.8373, 0.6048], ["Ga", 0.0016, 0.9998, 0.6049], ["Ga", 0.1689, 0.33, 0.6022], ["Ga", 0.3316, 0.6632, 0.6041], ["Ga", 0.3354, 0.165, 0.6055], ["Ga", 0.4967, 0.497, 0.6048], ["Ga", 0.671, 0.8328, 0.6064], ["Ga", 0.5082, 0.9965, 0.6062], ["Ga", 0.6641, 0.3292, 0.6076], ["Ga", 0.8368, 0.6654, 0.6066], ["Ga", 0.8346, 0.1664, 0.6043], ["N", 0.1671, 0.6687, 0.591], ["N", 0.3413, 0.0004, 0.5922], ["N", 0.1689, 0.1637, 0.5904], ["N", 0.3332, 0.4994, 0.5903], ["N", 0.5015, 0.8279, 0.5919], ["N", 0.4988, 0.3322, 0.5914], ["N", 0.6678, 0.6646, 0.5928], ["N", 0.8341, 0.9994, 0.5913], ["N", 0.6688, 0.1659, 0.5915], ["N", 0.8289, 0.496, 0.5911], ["N", 0.0024, 0.8342, 0.5914], ["N", 0.0015, 0.3332, 0.5906], ["Ga", 0.167, 0.6675, 0.549], ["Ga", 0.3351, 0.0005, 0.5498], ["Ga", 0.1671, 0.1656, 0.5488], ["Ga", 0.334, 0.5003, 0.5486], ["Ga", 0.5008, 0.8332, 0.5496], ["Ga", 0.5001, 0.333, 0.5496], ["Ga", 0.6672, 0.6666, 0.5501], ["Ga", 0.8334, 0.9998, 0.5493], ["Ga", 0.6668, 0.1672, 0.5496], ["Ga", 0.8314, 0.4992, 0.5494], ["Ga", 0.0001, 0.8333, 0.5495], ["Ga", 0.9998, 0.333, 0.5487], ["N", 0.0, 0.5, 0.5354], ["N", 0.1667, 0.8333, 0.5354], ["N", 0.0, 0.0, 0.5354], ["N", 0.1667, 0.3333, 0.5354], ["N", 0.3333, 0.6667, 0.5354], ["N", 0.3333, 0.1667, 0.5354], ["N", 0.5, 0.5, 0.5354], ["N", 0.6667, 0.8333, 0.5354], ["N", 0.5, 0.0, 0.5354], ["N", 0.6667, 0.3333, 0.5354], ["N", 0.8333, 0.6667, 0.5354], ["N", 0.8333, 0.1667, 0.5354], ["Ga", 0.0, 0.5, 0.4932], ["Ga", 0.1667, 0.8333, 0.4932], ["Ga", 0.0, 0.0, 0.4932], ["Ga", 0.1667, 0.3333, 0.4932], ["Ga", 0.3333, 0.6667, 0.4932], ["Ga", 0.3333, 0.1667, 0.4932], ["Ga", 0.5, 0.5, 0.4932], ["Ga", 0.6667, 0.8333, 0.4932], ["Ga", 0.5, 0.0, 0.4932], ["Ga", 0.6667, 0.3333, 0.4932], ["Ga", 0.8333, 0.6667, 0.4932], ["Ga", 0.8333, 0.1667, 0.4932], ["N", 0.1667, 0.6667, 0.4794], ["N", 0.3333, 1.0, 0.4794], ["N", 0.1667, 0.1667, 0.4794], ["N", 0.3333, 0.5, 0.4794], ["N", 0.5, 0.8333, 0.4794], ["N", 0.5, 0.3333, 0.4794], ["N", 0.6667, 0.6667, 0.4794], ["N", 0.8333, 1.0, 0.4794], ["N", 0.6667, 0.1667, 0.4794], ["N", 0.8333, 0.5, 0.4794], ["N", 0.0, 0.8333, 0.4794], ["N", 1.0, 0.3333, 0.4794], ["Ga", 0.1667, 0.6667, 0.4371], ["Ga", 0.3333, 1.0, 0.4371], ["Ga", 0.1667, 0.1667, 0.4371], ["Ga", 0.3333, 0.5, 0.4371], ["Ga", 0.5, 0.8333, 0.4371], ["Ga", 0.5, 0.3333, 0.4371], ["Ga", 0.6667, 0.6667, 0.4371], ["Ga", 0.8333, 1.0, 0.4371], ["Ga", 0.6667, 0.1667, 0.4371], ["Ga", 0.8333, 0.5, 0.4371], ["Ga", 0.0, 0.8333, 0.4371], ["Ga", 1.0, 0.3333, 0.4371], ["N", 0.0, 0.5, 0.4233], ["N", 0.1667, 0.8333, 0.4233], ["N", 0.0, 0.0, 0.4233], ["N", 0.1667, 0.3333, 0.4233], ["N", 0.3333, 0.6667, 0.4233], ["N", 0.3333, 0.1667, 0.4233], ["N", 0.5, 0.5, 0.4233], ["N", 0.6667, 0.8333, 0.4233], ["N", 0.5, 0.0, 0.4233], ["N", 0.6667, 0.3333, 0.4233], ["N", 0.8333, 0.6667, 0.4233], ["N", 0.8333, 0.1667, 0.4233], ["Ga", 0.0, 0.5, 0.3811], ["Ga", 0.1667, 0.8333, 0.3811], ["Ga", 0.0, 0.0, 0.3811], ["Ga", 0.1667, 0.3333, 0.3811], ["Ga", 0.3333, 0.6667, 0.3811], ["Ga", 0.3333, 0.1667, 0.3811], ["Ga", 0.5, 0.5, 0.3811], ["Ga", 0.6667, 0.8333, 0.3811], ["Ga", 0.5, 0.0, 0.3811], ["Ga", 0.6667, 0.3333, 0.3811], ["Ga", 0.8333, 0.6667, 0.3811], ["Ga", 0.8333, 0.1667, 0.3811], ["N", 0.1667, 0.6667, 0.3673], ["N", 0.3333, 1.0, 0.3673], ["N", 0.1667, 0.1667, 0.3673], ["N", 0.3333, 0.5, 0.3673], ["N", 0.5, 0.8333, 0.3673], ["N", 0.5, 0.3333, 0.3673], ["N", 0.6667, 0.6667, 0.3673], ["N", 0.8333, 1.0, 0.3673], ["N", 0.6667, 0.1667, 0.3673], ["N", 0.8333, 0.5, 0.3673], ["N", 0.0, 0.8333, 0.3673], ["N", 1.0, 0.3333, 0.3673], ["H", 0.3333, 1.0, 0.3453], ["H", 0.1667, 0.1667, 0.3453], ["H", 0.3333, 0.5, 0.3453], ["H", 0.5, 0.8333, 0.3453], ["H", 0.6667, 0.6667, 0.3453], ["H", 0.6667, 0.1667, 0.3453], ["H", 0.8333, 0.5, 0.3453], ["H", 0.0, 0.8333, 0.3453], ["H", 1.0, 0.3333, 0.3453], ["Ga", 0.9977, 0.5007, 0.0007], ["Ga", 0.1679, 0.8358, 0.0032], ["Ga", 0.9973, 0.9998, 0.0007], ["Ga", 0.1662, 0.331, 0.9987], ["Ga", 0.3313, 0.6678, 0.9999], ["Ga", 0.3342, 0.1674, 0.9989], ["Ga", 0.4979, 0.505, 0.9974], ["Ga", 0.6634, 0.8337, 0.9988], ["Ga", 0.4991, 0.0033, 0.0017], ["Ga", 0.6672, 0.3365, 0.0005], ["Ga", 0.8309, 0.6685, 0.0022], ["Ga", 0.8303, 0.1657, 0.0008], ["N", 0.1653, 0.6651, 0.0146], ["N", 0.3351, 0.0047, 0.015], ["N", 0.1671, 0.1651, 0.0135], ["N", 0.3301, 0.5, 0.0129], ["N", 0.4975, 0.8344, 0.0136], ["N", 0.4995, 0.3382, 0.0125], ["N", 0.6625, 0.6673, 0.0138], ["N", 0.8309, 0.9994, 0.0144], ["N", 0.6677, 0.171, 0.0146], ["N", 0.8324, 0.5015, 0.0144], ["N", 0.9986, 0.8348, 0.0147], ["N", 0.9997, 0.3337, 0.0129], ["Ga", 0.167, 0.666, 0.0564], ["Ga", 0.3342, 0.0017, 0.0566], ["Ga", 0.1671, 0.1665, 0.0556], ["Ga", 0.333, 0.4997, 0.0553], ["Ga", 0.4999, 0.8333, 0.0558], ["Ga", 0.4996, 0.3344, 0.0552], ["Ga", 0.6651, 0.6665, 0.0557], ["Ga", 0.8327, 0.9994, 0.0561], ["Ga", 0.6673, 0.1676, 0.0564], ["Ga", 0.8331, 0.4999, 0.0564], ["Ga", 0.9996, 0.8339, 0.0565], ["Ga", 0.0005, 0.3333, 0.0555], ["N", 0.0, 0.5, 0.0698], ["N", 0.1667, 0.8333, 0.0698], ["N", 0.0, 0.0, 0.0698], ["N", 0.1667, 0.3333, 0.0698], ["N", 0.3333, 0.6667, 0.0698], ["N", 0.3333, 0.1667, 0.0698], ["N", 0.5, 0.5, 0.0698], ["N", 0.6667, 0.8333, 0.0698], ["N", 0.5, 0.0, 0.0698], ["N", 0.6667, 0.3333, 0.0698], ["N", 0.8333, 0.6667, 0.0698], ["N", 0.8333, 0.1667, 0.0698], ["Ga", 0.0, 0.5, 0.112], ["Ga", 0.1667, 0.8333, 0.112], ["Ga", 0.0, 0.0, 0.112], ["Ga", 0.1667, 0.3333, 0.112], ["Ga", 0.3333, 0.6667, 0.112], ["Ga", 0.3333, 0.1667, 0.112], ["Ga", 0.5, 0.5, 0.112], ["Ga", 0.6667, 0.8333, 0.112], ["Ga", 0.5, 0.0, 0.112], ["Ga", 0.6667, 0.3333, 0.112], ["Ga", 0.8333, 0.6667, 0.112], ["Ga", 0.8333, 0.1667, 0.112], ["N", 0.1667, 0.6667, 0.1258], ["N", 0.3333, 1.0, 0.1258], ["N", 0.1667, 0.1667, 0.1258], ["N", 0.3333, 0.5, 0.1258], ["N", 0.5, 0.8333, 0.1258], ["N", 0.5, 0.3333, 0.1258], ["N", 0.6667, 0.6667, 0.1258], ["N", 0.8333, 1.0, 0.1258], ["N", 0.6667, 0.1667, 0.1258], ["N", 0.8333, 0.5, 0.1258], ["N", 0.0, 0.8333, 0.1258], ["N", 1.0, 0.3333, 0.1258], ["Ga", 0.1667, 0.6667, 0.1681], ["Ga", 0.3333, 1.0, 0.1681], ["Ga", 0.1667, 0.1667, 0.1681], ["Ga", 0.3333, 0.5, 0.1681], ["Ga", 0.5, 0.8333, 0.1681], ["Ga", 0.5, 0.3333, 0.1681], ["Ga", 0.6667, 0.6667, 0.1681], ["Ga", 0.8333, 1.0, 0.1681], ["Ga", 0.6667, 0.1667, 0.1681], ["Ga", 0.8333, 0.5, 0.1681], ["Ga", 0.0, 0.8333, 0.1681], ["Ga", 1.0, 0.3333, 0.1681], ["N", 0.0, 0.5, 0.1819], ["N", 0.1667, 0.8333, 0.1819], ["N", 0.0, 0.0, 0.1819], ["N", 0.1667, 0.3333, 0.1819], ["N", 0.3333, 0.6667, 0.1819], ["N", 0.3333, 0.1667, 0.1819], ["N", 0.5, 0.5, 0.1819], ["N", 0.6667, 0.8333, 0.1819], ["N", 0.5, 0.0, 0.1819], ["N", 0.6667, 0.3333, 0.1819], ["N", 0.8333, 0.6667, 0.1819], ["N", 0.8333, 0.1667, 0.1819], ["Ga", 0.0, 0.5, 0.2241], ["Ga", 0.1667, 0.8333, 0.2241], ["Ga", 0.0, 0.0, 0.2241], ["Ga", 0.1667, 0.3333, 0.2241], ["Ga", 0.3333, 0.6667, 0.2241], ["Ga", 0.3333, 0.1667, 0.2241], ["Ga", 0.5, 0.5, 0.2241], ["Ga", 0.6667, 0.8333, 0.2241], ["Ga", 0.5, 0.0, 0.2241], ["Ga", 0.6667, 0.3333, 0.2241], ["Ga", 0.8333, 0.6667, 0.2241], ["Ga", 0.8333, 0.1667, 0.2241], ["N", 0.1667, 0.6667, 0.2379], ["N", 0.3333, 1.0, 0.2379], ["N", 0.1667, 0.1667, 0.2379], ["N", 0.3333, 0.5, 0.2379], ["N", 0.5, 0.8333, 0.2379], ["N", 0.5, 0.3333, 0.2379], ["N", 0.6667, 0.6667, 0.2379], ["N", 0.8333, 1.0, 0.2379], ["N", 0.6667, 0.1667, 0.2379], ["N", 0.8333, 0.5, 0.2379], ["N", 0.0, 0.8333, 0.2379], ["N", 1.0, 0.3333, 0.2379], ["H", 0.3333, 1.0, 0.2599], ["H", 0.1667, 0.1667, 0.2599], ["H", 0.3333, 0.5, 0.2599], ["H", 0.5, 0.8333, 0.2599], ["H", 0.6667, 0.6667, 0.2599], ["H", 0.6667, 0.1667, 0.2599], ["H", 0.8333, 0.5, 0.2599], ["H", 0.0, 0.8333, 0.2599], ["H", 1.0, 0.3333, 0.2599], ["O", 0.2441, 0.6404, 0.8051], ["Ga", 0.8999, 0.361, 0.8486], ["Ga", 0.1586, 0.6607, 0.6587], ["N", 0.6525, 0.8286, 0.9576], ["O", 0.4331, 0.0097, 0.6884], ["O", 0.9793, 0.9886, 0.96], ["O", 0.0868, 0.7153, 0.9153], ["O", 0.8224, 0.6665, 0.9621], ["O", 0.5018, 0.8623, 0.7951], ["O", 0.5589, 0.9917, 0.6446], ["O", 0.9109, 0.8348, 0.9125], ["O", 0.1763, 0.7093, 0.6964], ["Ga", 0.0333, 0.0141, 0.7173], ["O", 0.2935, 0.3409, 0.6927], ["Ga", 0.5708, 0.6242, 0.7171], ["O", 0.5294, 0.0348, 0.9623], ["O", 0.9479, 0.2721, 0.7341], ["Ga", 0.6323, 0.4951, 0.7647], ["O", 0.7944, 0.5318, 0.9069], ["Ga", 0.2002, 0.7863, 0.8804], ["Ga", 0.9936, 0.1833, 0.7666], ["O", 0.2033, 0.0642, 0.6963], ["N", 0.0803, 0.1081, 0.798], ["Ga", 0.5636, 0.4107, 0.6657], ["O", 0.5656, 0.8902, 0.8498], ["Ga", 0.831, 0.5172, 0.9443], ["O", 0.474, 0.5135, 0.9578], ["Ga", 0.547, 0.6109, 0.8711], ["Ga", 0.3747, 0.2833, 0.7225], ["Ga", 0.3316, 0.5034, 0.6676], ["O", 0.287, 0.9605, 0.7877], ["Ga", 0.8451, 0.8544, 0.7642], ["Ga", 0.5125, 0.8568, 0.8874], ["O", 0.9891, 0.9852, 0.8579], ["O", 0.7161, 0.974, 0.6942], ["Ga", 0.3002, 0.6681, 0.716], ["Ga", 0.7603, 0.1046, 0.7252], ["O", 0.0182, 0.552, 0.7661], ["O", 0.9027, 0.2014, 0.8386], ["O", 0.0743, 0.5078, 0.8586], ["O", 0.3794, 0.1808, 0.7545], ["Ga", 0.7233, 0.3737, 0.7139], ["O", 0.003, 0.0186, 0.6444], ["O", 0.1678, 0.3249, 0.6426], ["O", 0.3137, 0.6449, 0.6446], ["O", 0.8666, 0.0081, 0.7437], ["O", 0.8261, 0.1859, 0.7804], ["O", 0.4829, 0.4642, 0.7403], ["Ga", 0.0146, 0.3436, 0.6575], ["O", 0.2964, 0.8485, 0.8403], ["Y", 0.0442, 0.7157, 0.7319], ["N", 0.7045, 0.3667, 0.7548], ["Ga", 0.8033, 0.8124, 0.9436], ["N", 0.6313, 0.4946, 0.8044], ["O", 0.8695, 0.5506, 0.7058], ["Ga", 0.0596, 0.1437, 0.879], ["Ga", 0.8665, 0.3713, 0.774], ["O", 0.355, 0.1667, 0.9587], ["O", 0.7311, 0.2224, 0.6989], ["Ga", 0.439, 0.6373, 0.9347], ["O", 0.7158, 0.6854, 0.7479], ["O", 0.2897, 0.4882, 0.9113], ["O", 0.6781, 0.3463, 0.9597], ["Ga", 0.2027, 0.0705, 0.773], ["O", 0.4927, 0.4384, 0.8883], ["Ga", 0.0908, 0.2592, 0.8226], ["O", 0.9443, 0.7667, 0.8077], ["Ga", 0.9753, 0.9438, 0.8205], ["N", 0.631, 0.3076, 0.647], ["O", 0.2995, 0.137, 0.6449], ["O", 0.6043, 0.0138, 0.9088], ["N", 0.4551, 0.6812, 0.6951], ["O", 0.1832, 0.8372, 0.9647], ["O", 0.5075, 0.2369, 0.9078], ["O", 0.9482, 0.8269, 0.7034], ["Ga", 0.3878, 0.0331, 0.8229], ["O", 0.1928, 0.8343, 0.6449], ["O", 0.2048, 0.1432, 0.9027], ["Y", 0.3451, 0.3377, 0.9271], ["Ga", 0.1624, 0.6775, 0.9455], ["Ga", 0.1674, 0.1695, 0.6652], ["Ga", 0.8779, 0.7114, 0.8826], ["Ga", 0.4109, 0.9016, 0.7672], ["O", 0.6972, 0.8511, 0.6463], ["O", 0.5688, 0.0438, 0.7472], ["O", 0.0321, 0.7401, 0.862], ["O", 0.2929, 0.9591, 0.8993], ["O", 0.138, 0.4507, 0.6859], ["O", 0.0148, 0.4991, 0.6423], ["Ga", 0.843, 0.6749, 0.6809], ["Ga", 0.1808, 0.5347, 0.773], ["O", 0.3193, 0.7215, 0.8897], ["O", 0.7184, 0.3434, 0.859], ["O", 0.7853, 0.8657, 0.8023], ["O", 0.4598, 0.4738, 0.6445], ["O", 0.1019, 0.3568, 0.7893], ["Ga", 0.559, 0.8536, 0.6712], ["Ga", 0.6615, 0.9953, 0.9435], ["O", 0.3172, 0.6695, 0.959], ["O", 0.6523, 0.5868, 0.6861], ["O", 0.2374, 0.5039, 0.7381], ["O", 0.8273, 0.147, 0.9607], ["Ga", 0.4037, 0.7557, 0.8279], ["Ga", 0.5896, 0.1486, 0.6697], ["Ga", 0.2807, 0.9898, 0.6707], ["O", 0.0093, 0.1407, 0.6902], ["O", 0.156, 0.2936, 0.9597], ["Ga", 0.989, 0.1623, 0.9441], ["O", 0.3985, 0.5997, 0.8491], ["O", 0.5342, 0.312, 0.7008], ["O", 0.3606, 0.1522, 0.8454], ["Ga", 0.1254, 0.3311, 0.7165], ["O", 0.9915, 0.5247, 0.9606], ["O", 0.9532, 0.1553, 0.907], ["Ga", 0.7502, 0.6702, 0.8196], ["Ga", 0.6591, 0.3522, 0.8202], ["Ga", 0.3481, 0.1263, 0.8828], ["O", 0.8681, 0.4333, 0.8137], ["Y", 0.7016, 0.0334, 0.8142], ["Ga", 0.2372, 0.511, 0.8737], ["Y", 0.0687, 0.6651, 0.8204], ["O", 0.1498, 0.1955, 0.7402], ["O", 0.8742, 0.6629, 0.644], ["O", 0.2755, 0.7607, 0.747], ["O", 0.0446, 0.9133, 0.7536], ["Ga", 0.6392, 0.4042, 0.8864], ["Ga", 0.8524, 0.0203, 0.6639], ["Ga", 0.5521, 0.1869, 0.7659], ["Y", 0.1292, 0.935, 0.9297], ["N", 0.5706, 0.1617, 0.8068], ["Ga", 0.521, 0.1777, 0.9438], ["N", 0.7246, 0.6559, 0.8589], ["O", 0.1713, 0.3139, 0.8587], ["O", 0.8619, 0.1816, 0.645], ["O", 0.5595, 0.7249, 0.9035]]}, "definitions": "The barrier for holes is the channel's valence edge less the insulator's, and that for electrons is the insulator's conduction edge less the channel's. By our own rule, the glass's valence edge passes over one filled level for every 20 anions, which in oxides usually puts it 0.2 to 0.7 eV under the highest, and with nitrogen can put it further. Its conduction edge passes over up to as many empty levels that are spread over fewer than ten atoms.", "run_times": ["r²SCAN and HSE06 on the channel's crystal (4 atoms): 11 s on 16 vCPUs (Intel Xeon).", "melt, quench and vibrations of the glass with PET-MAD, 6 runs (119 atoms): 2,063 to 3,114 s each on 4 vCPUs (AMD EPYC).", "r²SCAN relaxation of the glass in the DFT code, 6 runs (119 atoms): 244 to 648 s each on 16 vCPUs (Intel Xeon).", "levels of the glass in the DFT code, once with HSE06 and twice with dielectric-dependent PBE0, 6 runs (119 atoms): 579 to 1,473 s each on 16 vCPUs (Intel Xeon).", "melt and quench of the insulator on the channel with PET-MAD, 10 runs (303 atoms): 1,064 to 2,178 s each on 16 vCPUs (AMD EPYC).", "r²SCAN relaxation of the stack in the DFT code, 10 runs (393 atoms): 365 to 1,041 s each on 16 vCPUs (Intel Xeon)."]}